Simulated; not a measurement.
{"formula": "VRhPt6", "space_group": "P4/mmm", "property": "magnetic ground state among collinear orders", "method": {"name": "r²SCAN", "program": "dft", "known_error": "On metals of V to Ni other than oxides and halides in our tests, it told rightly whether a magnet has a net moment or is an antiferromagnet in 82 of 96, made strong magnets' net moments 14% too large on average, and gave moments to 13 of 22 that have no magnetic order. Its competing phases and elements may have used any of our builds. Put on one zero, their energies agreed within 0.13 meV per atom in nine of ten, but about one magnetic run in fifty ended in another state."}, "notes": ["The moments are spins alone, and a site's is that within a sphere whose radius is about 0.4 of its atom's shortest bond.", "The values with spin–orbit coupling rest on a further run, with no atom moved and the spins started along c. All the others leave it out.", "Plain r²SCAN's moments in the antiferromagnetic metals that we tested were about right where the measured ones are large, but 1 to 2 μB too high where those are about 2 μB or less. Plain r²SCAN also gives moments, small or large, to many metals that have no magnetic order."], "caution": "Some of these results are doubtful; see the notes after them.", "structure": {"cell": {"a": 3.894, "c": 7.82}, "sites": [["V", "1a", 0, 0, 0], ["Rh", "1b", 0, 0, 0.5], ["Pt", "1c", 0.5, 0.5, 0], ["Pt", "1d", 0.5, 0.5, 0.5], ["Pt", "4i", 0, 0.5, 0.2441]], "relaxed_in": "r²SCAN", "starting_structure": "a calculated one from the Alexandria database"}, "values": {"magnetic_order": "antiferromagnetic", "kind_of_order_is_decided_in_this_method": true, "net_moment_μB_per_formula_unit": 0.0, "site_moments_μB": {"V": [1.42, -1.42], "Rh": [0.66, -0.66]}, "with_spin_orbit": {"sizes_of_spin_moments_μB": {"V": 1.38, "Rh": 0.47}}, "without_it_on_the_same_k_points": {"sizes_of_spin_moments_μB": {"V": 1.4, "Rh": 0.52}}, "list_of_orders": [{"order": "Rh opposed to V (spins opposed in all of the Rh–V pairs at 3.88 Å, none of the V–V pairs at 3.90 Å and none of the Rh–Rh pairs at 3.90 Å)", "energy_meV_per_magnetic_atom": -73}, {"order": "the ground state's order (spins opposed in none of the Rh–V pairs at 3.88 Å, all of the V–V pairs at 3.90 Å and all of the Rh–Rh pairs at 3.90 Å)", "energy_meV_per_magnetic_atom": -71}, {"order": "spins opposed in all of the V–V pairs at 3.90 Å (no moment on Rh)", "energy_meV_per_magnetic_atom": -49}, {"order": "no moments", "energy_meV_per_magnetic_atom": 0}]}, "ground_state": {"method": "r²SCAN", "program": "dft", "energy_above_hull_meV_per_atom": 47}, "notes_on_the_results": {"notes": ["By their coarse meshes of k-points, the list's energies can be several meV off.", "Spins are opposed in all of the V–V pairs at 3.89 Å and in none at 5.51 Å. The spins form alternating (110) layers, 2.8 Å apart.", "This is the lowest state found from 71 collinear starts. The list's distances and energies, per V, are from rougher runs with fewer k-points, on the structure relaxed from parallel spins. With the two compared states relaxed and with the full k-points, this state lies 81 meV per V below the state without moments. The order that is lowest in the list ends 4.2 meV per V above this one. The list leaves out further states, from −40 up."]}}